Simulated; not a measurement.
{"formula": "NaV5Te8", "space_group": "Cm", "property": "orbital make-up of the electronic states", "method": {"name": "r²SCAN+rVV10, with Löwdin's projections of the states", "program": "our DFT code", "known_error": "In our tests on 61 crystals, our DFT code and VASP agreed within 0.05 eV on a centre and 1 point on a share nine times in ten, but another choice of orbitals often changes a share by 10 to 60% of itself, and typically moves a centre by 0.1 eV, or by 0.3 for an early metal's d and 0.7 for a metal's p."}, "notes": ["Our DFT code projects the states on free atoms' orbitals, made orthogonal by Löwdin's method, and our own script averages over energy, so counts and shares are approximate.", "A shell's centre is the mean energy of the middle 80% of its filled states, over all its element's atoms, and its marks are the means around their 10% and 90% points. Its count includes its share of the bonds, so a formally empty shell has one too.", "Energies are from the valence-band top, and states are counted down to −17 eV. A shell may have gaps between its marks, so its centre is a mean and needn't be a level. Weight in a distant band can pull a mark far out, and the centre too.", "The shares of the highest filled and the lowest empty state are means over any states that are degenerate with them. Those within 0.3 eV can differ, since a flatter band nearby can outweigh that state.", "The rest of the states lies in shells that aren't named, such as most elements' outer s, or in no orbital, as between the atoms. Most metals' empty p shells aren't projected on, so their neighbours' counts and shares take in part of that weight.", "These states are calculated without spin–orbit coupling, which would split Te 5p, and could mix or swap the make-up of the band edges.", "The remaining notes are on the crystal's structure and ground state.", "r²SCAN+rVV10 can choose the wrong magnetic order, or give one to a crystal that really has none."], "caution": "The crystal's structure or ground state is in some doubt; see the notes after the results.", "structure": {"cell": {"a": 20.561, "b": 3.939, "c": 9.322, "beta": 106.99}, "sites": [["Na", "2a", 0, 0, 0], ["V", "2a", 0.1331, 0, 0.4754], ["V", "2a", 0.1809, 0, 0.8335], ["V", "2a", 0.4617, 0, 0.4986], ["V", "2a", 0.7588, 0, 0.1387], ["V", "2a", 0.8287, 0, 0.5159], ["Te", "2a", 0.0476, 0, 0.6455], ["Te", "2a", 0.2383, 0, 0.3385], ["Te", "2a", 0.3088, 0, 0.9988], ["Te", "2a", 0.397, 0, 0.7086], ["Te", "2a", 0.5513, 0, 0.3075], ["Te", "2a", 0.6313, 0, 0.9814], ["Te", "2a", 0.7184, 0, 0.6536], ["Te", "2a", 0.8975, 0, 0.3128]], "relaxed_in": "r²SCAN+rVV10", "starting_structure": "a calculated one from the Alexandria database"}, "values": {"filled_shells": {"V 3d": {"electrons_per_atom": 3.8, "centre_eV": -1.66, "lower_mark_eV": -4.0, "upper_mark_eV": -0.5}, "Te 5s": {"electrons_per_atom": 1.8, "centre_eV": -11.32, "lower_mark_eV": -12.2, "upper_mark_eV": -9.1}, "Te 5p": {"electrons_per_atom": 4.5, "centre_eV": -2.98, "lower_mark_eV": -4.9, "upper_mark_eV": -1.2}}, "shares_within_0.3_eV_of_the_valence_band_top_percent": {"V 3d": 52, "Te 5p": 44, "Te 5s": 1, "the rest": 3}, "shares_within_0.3_eV_of_the_conduction_band_bottom_percent": {"V 3d": 74, "Te 5p": 23, "Te 5s": 1, "the rest": 3}, "shares_of_the_highest_filled_state_percent": {"Te 5p": 77, "V 3d": 15, "Te 5s": 3, "the rest": 5}, "shares_of_the_lowest_empty_state_percent": {"V 3d": 88, "Te 5p": 9, "the rest": 3}}, "ground_state": {"method": "r²SCAN+rVV10", "program": "our DFT code", "energy_above_hull_meV_per_atom": 43, "magnetic_order": "antiferromagnetic"}, "notes_on_the_results": {"notes": ["The remaining notes are on the crystal's structure and ground state.", "Calculated moments can open a gap as narrow as this crystal's in one that is really a metal, as r²SCAN's do in TaSe₂, though a real gap may also be wider."]}, "run_times": {"this_property": ["Our DFT code, r²SCAN+rVV10 single point with density of states (28 atoms, 8×8×8 k-mesh, 14×14×14 k-mesh for the density of states, spin-polarised): 62 min on 32 vCPUs (Intel Xeon)."]}}